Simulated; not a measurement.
{"formula": "SrCoPuO6", "space_group": "P-31c", "property": "magnetic ordering temperature, exchange couplings and magnons", "method": {"name": "r²SCAN+U (U = 2.3 eV on Co and 1 eV on Pu) fit to collinear orders' energies, with a classical Monte Carlo", "program": "The DFT code and UppASD 6.0.2", "known_error": "Our tests had too few crystals with such spins to give its error."}, "notes": ["These values belong to the calculated collinear order, which may well not be the real one, and another order would have others.", "The couplings are from the energies of collinear orders, with the relaxed crystal held. 10 runs were made, in cells of up to 36 atoms. The k-meshes have 24 to 48 points.", "The Curie–Weiss temperature is much rougher than an ordering temperature, and can have the wrong sign where couplings compete.", "With the same couplings, quantum spins S would have mean-field and Curie–Weiss temperatures (S + 1)/S times as large as these classical ones.", "With a U the couplings and magnons may still be too strong. Classical spins order too low, which can hide that in the temperature.", "The remaining notes are on the crystal's structure and ground state.", "With spin–orbit coupling a gap in r²SCAN+U is usually too narrow, so it needn't be nearer the real one than the gap without.", "r²SCAN+U can choose the wrong magnetic order, or give one to a crystal that really has none."], "caution": "Some of these results are doubtful; see the notes after them.", "values": {"curie_temperature_K": null}, "structure": {"cell": {"a": 5.114, "c": 11.033}, "sites": [["Sr", "2b", 0, 0, 0], ["Co", "2c", "1/3", "2/3", 0.25], ["Pu", "2d", "2/3", "1/3", 0.25], ["O", "12i", 0.0133, 0.3719, 0.1513]], "relaxed_in": "r²SCAN+U (U = 2.3 eV on Co and 1 eV on Pu)", "starting_structure": "a calculated one from the Alexandria database"}, "ground_state": {"method": "r²SCAN+U", "program": "dft", "energy_above_hull_meV_per_atom": 102, "magnetic_order": "ferromagnetic", "kind_of_order_is_decided_in_this_method": false}, "notes_on_the_results": {"notes": ["Because of the f moments of Pu, none of the figures below is given as a value.", "They are fitted to E = −Σ J e·e over pairs of unit vectors, so a positive J favours parallel spins. There are 3 couplings, out to 8.1 Å, which take in those of longer bonds. The fit misses the energies by 0.00 meV per spin, where those energies span 0.85 meV per spin. The spins are Pu 1.0 μB, as their shares of the net moment when all are parallel. Spin–orbit coupling is left out, and the functional describes the f moments of Pu badly, so what follows may be far from the truth.", "The chief couplings in meV, each with the first atom's number of such neighbours: Pu–Pu +0.19 (6 at 5.11 Å), +0.02 (6 at 6.26 Å), −0.02 (6 at 8.08 Å).", "All of one atom's couplings add up to: Pu +1.19 meV.", "In the model this order is stable against every small turn, so no spiral, canting or other order lies lower.", "In a classical Monte Carlo (UppASD) it orders at 2.6 K, against 4.6 K in mean field. In one direction its order has next to no stiffness, since its layers or chains are hardly coupled or since couplings cancel, and a lone layer or chain of such spins never quite orders. So the Monte Carlo's figure is only an estimate: the temperature at which the order spreads across the finite sample that was simulated, or across one of its layers. Whether and where the real crystal orders would depend on its anisotropy and on quantum fluctuations, which are left out. The Curie–Weiss temperature is +4.6 K for these classical spins.", "Magnons, by UppASD's linear spin-wave theory without anisotropy: their band is 3.5 meV wide, and the stiffness D of ħω = Dq² is 4.6 meV Å², the geometric mean of three principal values that run from 0.47 to 14. That is an exchange stiffness A of 0.02 pJ/m.", "The remaining notes are on the crystal's structure and ground state.", "The ground state's moments on plutonium are the spins alone, without the orbital moments that spin–orbit coupling brings. The real moments on plutonium, and their order, may be quite different, or they may vanish.", "The magnetic order is undecided, since the lowest states are too close to rank with confidence."]}, "run_times": {"this_property": ["r²SCAN+U single point, 3 runs (spin-polarised): from 53 s (18 atoms, 48 k-points) to 1.7 min (36 atoms, 25 k-points) on 4 vCPUs (Intel Xeon), summing to 4.2 min.", "r²SCAN+U single point, 7 runs (36 atoms, spin-polarised): from 29 s (25 k-points) to 2.5 min (24 k-points) on 16 vCPUs (Intel Xeon), summing to 9.1 min.", "UppASD, classical Heisenberg Monte Carlo temperature scan with the model's ground state and spin waves (2 spins and 18 couplings per cell, supercells of some thousands of spins): 33 s on 16 vCPUs (AMD EPYC).", "Together these used 2.9 vCPU-hours."]}}